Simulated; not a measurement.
{"property": "formation energy and charge levels of a defect in a 2D semiconductor or insulator", "host": "monolayer SnS₂ (1T)", "formula": "SnS2", "defect": "C on a site of S beside C on a site of S across the layer", "symbol": "C_S–C_S(across)", "series": ["Atoms on a site of S, beside another of the same across the layer, in monolayer SnS₂, with what is put in changing", "Monolayers with C on the site of an anion beside C on the site of an anion across the layer, with the host changing"], "method": "Plane-wave PAW DFT in our DFT code, on a free-standing monolayer that repeats only in its plane, with no symmetry and no vibrations. r²SCAN+rVV10 made 86 rough relaxations in a cell of 36 sites at one k-point, from different sites, remade bonds, random moves and net spins, and from the lowest neutral shapes among 120 relaxations in a learned potential. The search had no starts from the learned potential PET-MAD. In 3,051 other cases its starts gave a neutral form over 0.1 eV (4% of a typical gap) below the other first starts' in 1.0%, and such a form of another defect in 2.4%. That test covered only neutral states. r²SCAN+rVV10 relaxed the lowest few at each charge in the main cell of 108 sites at Γ, and HSE06, which has no dispersion here, relaxed the lowest few of those, and each charge's shape at the next. r²SCAN+rVV10 also tried HSE06's lowest. rev-vdW-DF2 relaxed only r²SCAN+rVV10's lowest, or failing that HSE06's. Each of these three functionals has its own lattice, which is held. Forces were brought under 0.025 eV/Å. The charges from −2 to +2 were tried. The screened hybrid is a single point on HSE06's structure. It is r²SCAN with a share of exact exchange that follows the sheet's calculated screening, from 13% at short range to 100% at long range. Spin–orbit coupling is only in the values that name it, which are single points with any moment along the normal. Each listed charge's lowest state in the main cell was tested by our DFT code's search for lower electronic states. A charged cell is corrected to a lone defect by our own form of the dielectric-slab correction (after Komsa and others, Phys. Rev. X 4, 031044), with r²SCAN+rVV10's static polarisabilities and the far atoms' potentials. The large cell has 192 sites.", "lab_check_and_known_error": "This kind missed its lab check for levels, sites and ionisation energies, and passed it for the type of doping. The levels were measured by tunnelling in Mo and W dichalcogenides on substrates, while these sheets are free, and are themselves uncertain by 0.1 to 0.35 eV. With spin–orbit shifts added, HSE06's one-electron levels missed 21 measured depths by 0.30 eV on average (14% of the gap, against a mark of 10%), mostly by being shallower, and ordered 87% of clearly different pairs rightly. Its charge transition levels missed 12 by 0.29 eV (15%), the screened hybrid's by 0.27 (14%), and both ordered only 55% rightly. HSE06 had the measured type of doping in 24 of 26 cases, and the site, shape or spin in 10 of 14, some of them measured on thicker crystals, and two hosts' ionisation energies missed by 3% on average. Before doubtful measurements were set aside those were 25 of 29, 10 of 15 and, for three hosts, 6%. No formation energy was checked against a measurement. In r²SCAN+rVV10, and mostly in Mo and W dichalcogenides, a cell about twice as large moved formation energies and levels by 0.02 eV on average (under 1% of the mean energy or gap), though a shallow carrier's can move by 0.2. In that functional VASP repeated 49 formation energies to 0.02 eV on average (0.7% of their mean size), and 99 levels to under 0.01 eV (0.3% of the gap). In 59 cases from across this kind, a search with three times the starts found an HSE06 state that was over 0.1 eV lower (4% of a typical gap) at 10 of 195 charges, by up to 0.85 eV, though at none in a Mo or W dichalcogenide.", "definitions": "A defect counts as named while its guests stay near their sites and no other atom leaves its own by most of a bond. Other defects of the same atoms, such as swaps, weren't searched in full. Charge transition levels are thermodynamic, between the lowest shapes and spins found at each charge, and include the weakly screened energy of charging a sheet in vacuum. Of the band gaps, only the screened hybrid's and G₀W₀'s have that energy too, so a level just beyond another method's edge (a negative depth) can be inside a free sheet's gap. The screened hybrid's depths can be a few tenths of an eV too large, as its gap is mostly wider than G₀W₀'s and lacks spin–orbit coupling. A substrate or a dielectric would narrow the gap, and make donors and acceptors shallower. A carrier spreads over the cell if its mean weight on the outer half of the atoms is over 60% of that on all. A charge that is only such a carrier isn't counted, and a method that doesn't hold a charge has no value for its levels. A defect that is positive at mid-gap acts as a donor, and one that is negative as an acceptor, while a neutral one may still be a deep trap. There two charges are given where a level lies within 0.1 eV, and a neutral defect's spread carrier counts as given up. The screening length is 2π times the in-plane polarisability. One-electron levels are Kohn–Sham eigenvalues above that method's valence band, aligned by the far atoms with no charge correction. They're among the ten bands on either side of the last filled one, less those that spread over the cell. Without spin or spin–orbit coupling each holds two electrons. HSE06's solid reservoirs have r²SCAN+rVV10's cells, which are scaled to its own minimum unless they hold layers, chains or molecules. In a limit that is rich in one of the host's elements, the monolayer sets the other's, and no further compound is considered. A method in which the monolayer is unstable against its elements has no such limits. Heights count from the bent sheet, and nearest atoms are in Å from the defect's middle, with z along the normal. Moments are Hirshfeld's. A small v is a vacancy.", "notes": ["In HSE06 and r²SCAN+rVV10 neutral C_S–C_S(across) is metastable, since the same atoms are lower as another defect, which is described at the end. No barrier between them was calculated, and no other neutral value is of that form.", "C_S–C_S(across)(0) is counted, in r²SCAN+rVV10 and the runs that start from it, with another shape. There: One C lies 1.22 Å inwards and 0.59 Å sideways from a site of S, with 1 C at 1.32 Å and 2 Sn at 2.09 and 2.36 Å. From it, that site's other neighbours are 1 Sn at 2.76 Å. One C lies 1.23 Å inwards and 0.59 Å sideways from a site of S, with 1 C at 1.32 Å and 2 Sn at 2.09 and 2.36 Å. From it, that site's other neighbours are 1 Sn at 2.76 Å. The two sites are 3.62 Å apart. The sheet bends by 0.3 Å across the cell. The C and the other C are 1.32 Å apart.", "At the charge -1, HSE06 didn't hold a further electron at the defect.", "At the charge -2, r²SCAN+rVV10 didn't hold a further electron at the defect."], "host_values": {"lattice_constants_Å": {"HSE06": [3.66], "r²SCAN+rVV10": [3.655], "rev-vdW-DF2": [3.683]}, "bonds_in_HSE06_Å": {"Sn–S": [2.56]}, "band_gap_eV": {"HSE06": 2.52, "screened hybrid": 3.58, "r²SCAN+rVV10": 1.95, "rev-vdW-DF2": 1.48, "r²SCAN+rVV10 with spin–orbit coupling": 1.96, "G₀W₀ from r²SCAN, on HSE06's structure": 3.38}, "valence_band_from_the_vacuum_eV": {"HSE06": -7.44, "screened hybrid": -8.03, "r²SCAN+rVV10": -7.11, "rev-vdW-DF2": -6.95, "r²SCAN+rVV10 with spin–orbit coupling": -7.11}, "static_screening_length_in_r²SCAN+rVV10_Å": 46.2, "carriers_trapped_by_the_perfect_sheet": {"about": "In the same cells and methods, the sheet with no defect was searched for a pair of holes or of electrons that traps itself, from joined atoms and broken bonds, and in HSE06 for a single carrier, from a few distortions. A positive depth means that they are lower trapped than in the band, and a negative one that the state is metastable. No barrier to trapping was calculated, and none of this was checked against a measurement.", "states": [{"carriers": "two holes", "structure_in_HSE06": "Of the host's atoms, these have drawn together: S–S from 3.66 to 2.11 Å. Of the host's atoms, these have drawn apart: S–Sn from 2.56 to 3.73 Å and S–Sn from 2.56 to 3.74 Å. The sheet bends by 0.2 Å across the cell.", "transition": "(+2/0)", "above_the_valence_band_eV": {"HSE06": 0.08, "screened hybrid": 0.51, "r²SCAN+rVV10": -0.37}}]}, "formation_energy_eV_per_formula_unit": {"HSE06": -1.36, "r²SCAN+rVV10": -1.38, "rev-vdW-DF2": -1.11}}, "formation_energy_when_neutral_eV": {"caution": "Some of these results are doubtful; see the notes after them.", "from graphite and α-S": {"HSE06": 6.4, "r²SCAN+rVV10": 6.75, "rev-vdW-DF2": 6.17, "r²SCAN+rVV10 in the large cell": 6.77}, "on the two limits": "They are lower bounds, since a guest's own compounds with the host's elements may form first, which can raise them by several eV.", "Sn-rich, with C from graphite": {"HSE06": 5.04, "r²SCAN+rVV10": 5.37, "rev-vdW-DF2": 5.06}, "S-rich, with C from graphite": {"HSE06": 6.4, "r²SCAN+rVV10": 6.75, "rev-vdW-DF2": 6.17}, "notes_on_the_results": {"caution": ["At the charge 0, r²SCAN+rVV10 has another shape or spin than HSE06, and rev-vdW-DF2 starts from that. At the charge 0 the same atoms were 0.8 eV lower as another defect, in HSE06, which isn't counted."]}}, "energy_to_part_it_into_its_two_neutral_defects_eV": {"HSE06": 3.6, "r²SCAN+rVV10": 3.36, "rev-vdW-DF2": 2.98}, "charge_with_the_Fermi_level_at_mid_gap": {"HSE06": "+2 or +1", "screened hybrid": "+2 or +1", "r²SCAN+rVV10": "+1", "rev-vdW-DF2": "+1"}, "charges_stable_within_the_gap": {"HSE06": [2, 1, 0], "screened hybrid": [2, 1, 0]}, "charge_transition_levels": [{"transition": "(+2/+1)", "from_the_vacuum_eV": {"HSE06": -6.18, "screened hybrid": -6.29, "r²SCAN+rVV10": -6.29, "rev-vdW-DF2": -6.43, "r²SCAN+rVV10 with spin–orbit coupling": -6.29, "r²SCAN+rVV10 in the large cell": -6.31}, "above_the_valence_band_eV": {"HSE06": 1.27, "screened hybrid": 1.73, "r²SCAN+rVV10": 0.83, "rev-vdW-DF2": 0.52, "r²SCAN+rVV10 with spin–orbit coupling": 0.82, "r²SCAN+rVV10 in the large cell": 0.81}, "below_the_conduction_band_eV": {"HSE06": 1.26, "screened hybrid": 1.85, "r²SCAN+rVV10": 1.13, "rev-vdW-DF2": 0.96, "r²SCAN+rVV10 with spin–orbit coupling": 1.13, "r²SCAN+rVV10 in the large cell": 1.15}}, {"transition": "(+1/0)", "caution": "Some of these results are doubtful; see the notes after them.", "from_the_vacuum_eV": {"HSE06": -5.95, "screened hybrid": -5.97, "r²SCAN+rVV10": -5.97, "rev-vdW-DF2": -5.88, "r²SCAN+rVV10 with spin–orbit coupling": -5.96, "r²SCAN+rVV10 in the large cell": -5.97}, "above_the_valence_band_eV": {"HSE06": 1.49, "screened hybrid": 2.05, "r²SCAN+rVV10": 1.15, "rev-vdW-DF2": 1.06, "r²SCAN+rVV10 with spin–orbit coupling": 1.15, "r²SCAN+rVV10 in the large cell": 1.15}, "below_the_conduction_band_eV": {"HSE06": 1.03, "screened hybrid": 1.53, "r²SCAN+rVV10": 0.81, "rev-vdW-DF2": 0.42, "r²SCAN+rVV10 with spin–orbit coupling": 0.81, "r²SCAN+rVV10 in the large cell": 0.81}, "notes_on_the_results": {"caution": ["At the charge 0, r²SCAN+rVV10 has another shape or spin than HSE06, and rev-vdW-DF2 starts from that. At the charge 0 the same atoms were 0.8 eV lower as another defect, in HSE06, which isn't counted."]}}], "agreement_of_the_methods": "HSE06, r²SCAN+rVV10 and rev-vdW-DF2 agree on the sign of the formation energy from the elements, and span 0.58 eV, or 9% of the largest. HSE06, screened hybrid, r²SCAN+rVV10 and rev-vdW-DF2 agree on its charge at mid-gap, though a level lies close to there. From the vacuum, the 4 functionals' (+2/+1) levels span 0.25 eV, or 10% of HSE06's gap. From the vacuum, the 4 functionals' (+1/0) levels span 0.09 eV, or 4% of HSE06's gap.", "states": [{"charge": 2, "method": "HSE06", "net_spin_μB": 0, "structure": "One C lies 2.30 Å inwards and 0.97 Å sideways from a site of S, with 1 C at 1.35 Å, 1 S at 1.73 Å and 1 Sn at 2.12 Å. From it, that site's other neighbours are 2 Sn at 2.69 and 3.10 Å. One C lies 1.84 Å inwards and 0.56 Å sideways from a site of S, with 1 C at 1.35 Å and 2 Sn at 2.13 and 2.19 Å. A site of S is empty, and around it Sn–Sn is 3.76, 4.05 and 4.19 Å, against 3.66 Å in the perfect sheet. The two sites are 3.59 Å apart. Of the host's atoms, these have drawn apart: S–Sn from 2.56 to 3.29 Å. The sheet bends by 0.4 Å across the cell. The C and the other C are 1.35 Å apart.", "Bader_charges_e": ["C -0.52", "C -0.73"], "one_electron_levels_in_the_gap_eV": {"HSE06": ["0.14: filled, 70% on S, 19% on C, 11% on Sn"], "r²SCAN+rVV10 with spin–orbit coupling": ["0.18 (×2): filled"]}, "charge_correction_eV": 2.42, "nearest_atoms": ["C 1.23 -0.16 1.10", "C 0.00 0.01 0.58", "S 2.11 1.13 1.85", "Sn 2.25 -1.99 0.81", "Sn 0.15 2.06 0.01", "Sn -1.37 -1.68 0.35", "Sn -3.59 1.82 -0.32", "S 0.22 -3.01 1.93", "S -3.10 -0.43 -1.22", "S 3.81 -0.60 -0.94", "Sn 4.00 1.63 0.19", "S -1.39 -3.57 -1.23", "S 2.07 2.65 -1.36", "S -3.31 -2.50 1.64", "S -5.13 0.73 1.38", "S -3.38 3.75 1.27", "S 2.13 -3.59 -1.04", "S -1.58 2.78 -1.57", "S 0.13 4.00 1.46"], "next_states_found": [{"higher_by_eV": {"HSE06": 1.26}, "net_spin_μB": 0, "structure": "One C lies 1.21 Å inwards and 1.05 Å sideways from a site of S, with 1 C at 1.21 Å and 1 Sn at 2.03 Å. From it, that site's other neighbours are 2 Sn at 3.14 and 3.47 Å. One C lies 1.15 Å inwards and 1.02 Å sideways from a site of S, with 1 C at 1.21 Å and 1 Sn at 2.03 Å. From it, that site's other neighbours are 2 Sn at 3.15 and 3.45 Å. The two sites are 3.59 Å apart. Of the host's atoms, these have drawn apart: S–Sn from 2.56 to 3.63 Å and S–Sn from 2.56 to 3.64 Å. The sheet bends by 0.7 Å across the cell. The C and the other C are 1.20 Å apart."}]}, {"charge": 1, "method": "HSE06", "net_spin_μB": 1, "structure": "One C lies 2.22 Å inwards and 0.96 Å sideways from a site of S, with 1 C at 1.34 Å, 1 S at 1.73 Å and 1 Sn at 2.11 Å. From it, that site's other neighbours are 2 Sn at 2.72 and 3.13 Å. One C lies 1.72 Å inwards and 0.57 Å sideways from a site of S, with 1 C at 1.34 Å and 2 Sn at 2.13 and 2.21 Å. A site of S is empty, and around it Sn–Sn is 3.56, 3.94 and 4.04 Å, against 3.66 Å in the perfect sheet. The two sites are 3.59 Å apart. Of the host's atoms, these have drawn apart: S–Sn from 2.56 to 3.27 Å. The sheet bends by 0.3 Å across the cell. The C and the other C are 1.34 Å apart.", "largest_moments_μB": ["Sn 0.32", "S 0.17", "S 0.15", "S 0.12", "S 0.11"], "Bader_charges_e": ["C -0.52", "C -0.72"], "one_electron_levels_in_the_gap_eV": {"HSE06": ["0.24: up, filled, 69% on S, 20% on C, 12% on Sn", "1.40: up, filled, 62% on S, 35% on Sn", "0.25: down, filled, 68% on S, 20% on C, 12% on Sn", "2.42: down, empty, 63% on S, 36% on Sn"], "r²SCAN+rVV10 with spin–orbit coupling": ["0.30 (×2): filled", "1.26: filled", "1.86: empty"]}, "charge_correction_eV": 0.63, "nearest_atoms": ["C 1.22 -0.16 0.94", "C 0.00 0.02 0.41", "S 2.11 1.09 1.75", "Sn 2.23 -1.99 0.67", "Sn 0.11 2.08 -0.13", "Sn -1.42 -1.65 0.16", "Sn -3.42 1.74 0.09", "S 0.20 -2.99 1.79", "S 3.83 -0.59 -1.05", "S -3.18 -0.50 -1.28", "Sn 3.98 1.63 0.11", "S -3.26 -2.53 1.58", "S -1.40 -3.63 -1.34", "S 2.10 2.67 -1.43", "S 2.14 -3.62 -1.16", "S -5.25 0.60 1.57", "S 0.16 3.94 1.43", "S -1.62 2.90 -1.59", "S -3.37 3.97 1.48"], "next_states_found": [{"higher_by_eV": {"HSE06": 0.92}, "net_spin_μB": 1, "structure": "One C lies 1.42 Å inwards and 1.07 Å sideways from a site of S, with 1 C at 1.28 Å and 1 Sn at 2.06 Å. From it, that site's other neighbours are 2 Sn at 2.67 and 3.29 Å. One C lies 0.94 Å inwards and 0.28 Å sideways from a site of S, with 1 C at 1.28 Å and 2 Sn at 2.12 and 2.30 Å. From it, that site's other neighbours are 1 Sn at 2.92 Å. The two sites are 3.59 Å apart. Of the host's atoms, these have drawn apart: S–Sn from 2.56 to 3.31 Å. The sheet bends by 0.4 Å across the cell. The C and the other C are 1.28 Å apart."}]}, {"charge": 0, "method": "HSE06", "net_spin_μB": 0, "structure": "One C lies 2.15 Å inwards and 0.96 Å sideways from a site of S, with 1 C at 1.34 Å, 1 S at 1.74 Å and 1 Sn at 2.10 Å. From it, that site's other neighbours are 2 Sn at 2.75 and 3.16 Å. One C lies 1.61 Å inwards and 0.57 Å sideways from a site of S, with 1 C at 1.34 Å and 2 Sn at 2.13 and 2.22 Å. A site of S is empty, and around it Sn–Sn is 3.43, 3.78 and 4.01 Å, against 3.66 Å in the perfect sheet. The two sites are 3.58 Å apart. Of the host's atoms, these have drawn apart: S–Sn from 2.56 to 3.25 Å. The sheet bends by 0.2 Å across the cell. The C and the other C are 1.33 Å apart.", "Bader_charges_e": ["C -0.52", "C -0.71"], "one_electron_levels_in_the_gap_eV": {"HSE06": ["0.36: filled, 69% on S, 19% on C, 12% on Sn", "1.15: filled, 64% on S, 33% on Sn"], "r²SCAN+rVV10 with spin–orbit coupling": ["0.11 (×2): filled", "0.55 (×2): filled"]}, "nearest_atoms": ["C 1.21 -0.16 0.83", "C 0.01 0.02 0.28", "S 2.11 1.07 1.67", "Sn 2.21 -2.00 0.59", "Sn 0.04 2.09 -0.25", "Sn -1.47 -1.61 0.03", "Sn -3.27 1.67 0.55", "S 0.19 -2.97 1.72", "S 3.84 -0.59 -1.13", "Sn 3.96 1.62 0.05", "S -3.25 -0.53 -1.32", "S -3.24 -2.55 1.55", "S 2.10 2.69 -1.48", "S -1.41 -3.67 -1.39", "S 2.14 -3.64 -1.22", "S 0.18 3.89 1.40", "S -5.35 0.48 1.72", "S -1.66 3.00 -1.62"], "next_states_found": [{"higher_by_eV": {"HSE06": 0.18}, "net_spin_μB": 0, "structure": "One C lies 1.22 Å inwards and 0.60 Å sideways from a site of S, with 1 C at 1.32 Å and 2 Sn at 2.09 and 2.35 Å. From it, that site's other neighbours are 1 Sn at 2.77 Å. One C lies 1.22 Å inwards and 0.60 Å sideways from a site of S, with 1 C at 1.32 Å and 2 Sn at 2.09 and 2.35 Å. From it, that site's other neighbours are 1 Sn at 2.77 Å. The two sites are 3.59 Å apart. The sheet bends by 0.3 Å across the cell. The C and the other C are 1.31 Å apart."}]}], "lowest_neutral_shapes_of_the_search": [{"method": "r²SCAN+rVV10, roughly, in the small cell", "above_the_lowest_eV": 0.0, "net_spin_μB": 0, "structure": "One C lies 1.21 Å inwards and 0.58 Å sideways from a site of S, with 1 C at 1.32 Å and 2 Sn at 2.09 and 2.38 Å. From it, that site's other neighbours are 1 Sn at 2.73 Å. One C lies 1.21 Å inwards and 0.57 Å sideways from a site of S, with 1 C at 1.32 Å and 2 Sn at 2.09 and 2.38 Å. From it, that site's other neighbours are 1 Sn at 2.73 Å. The two sites are 3.62 Å apart. Of the host's atoms, these have drawn apart: S–Sn from 2.57 to 3.07 Å and S–Sn from 2.57 to 3.12 Å. The sheet bends by 0.2 Å across the cell. The C and the other C are 1.32 Å apart."}, {"method": "r²SCAN+rVV10, roughly, in the small cell", "above_the_lowest_eV": 1.69, "net_spin_μB": 0, "structure": "One C lies 2.05 Å inwards and 0.73 Å sideways from a site of S, with 1 S at 1.75 Å and 3 Sn at 2.19 (×2) and 2.56 Å. One C lies 2.05 Å inwards and 0.72 Å sideways from a site of S, with 1 S at 1.76 Å and 3 Sn at 2.18, 2.20 and 2.56 Å. The two sites are 3.62 Å apart. Of the host's atoms, these have drawn apart: S–Sn from 2.57 to 3.19 Å (×2). The sheet bends by 0.2 Å across the cell. The C and the other C are 3.14 Å apart."}], "the_same_neutral_atoms_as_another_defect": {"lower_by_eV": {"HSE06": 0.79, "r²SCAN+rVV10": 0.81}, "method": "HSE06", "net_spin_μB": 0, "structure": "One S lies 2.48 Å outwards and 0.70 Å sideways from a site of S, with 1 C at 1.55 Å. From it, that site's other neighbours are 3 Sn at 4.32, 4.52 and 4.63 Å. One C lies 0.29 Å inwards and 0.23 Å sideways from a site of S, with 1 C at 1.30 Å and 2 Sn at 2.17 and 2.24 Å. One C lies 0.97 Å outwards and 0.19 Å sideways from a site of S, with 1 C at 1.30 Å and 1 S at 1.55 Å. A site of S is empty, and around it Sn–Sn is 3.59, 3.92 and 3.95 Å, against 3.66 Å in the perfect sheet. A site of S is empty, and around it Sn–Sn is 3.59, 3.88 and 3.96 Å, against 3.66 Å in the perfect sheet. The sheet bends by 0.5 Å across the cell. The C and the other C are 1.31 Å apart."}, "run_times": ["r²SCAN+rVV10 single point in our DFT code (36 atoms): 12 s on 4 vCPUs (AMD EPYC).", "r²SCAN+rVV10 rough relaxations of the search, up to eight in turn, in our DFT code, 17 runs (36 atoms): 52 to 1,098 s each on 4 vCPUs (AMD EPYC 9755).", "relaxations with a learned potential, and not DFT (36 atoms): 12 s on one shared H100.", "r²SCAN+rVV10 single point in our DFT code, 5 runs (108 atoms): 27 to 127 s each on 16 vCPUs (AMD EPYC, AMD EPYC 9755).", "r²SCAN+rVV10 relaxation in our DFT code, 10 runs (108 atoms): 164 to 400 s each on 16 vCPUs (AMD EPYC 9755).", "HSE06 single point in our DFT code (108 atoms): 14 s on one H100.", "HSE06 relaxation in our DFT code, 12 runs (108 atoms): 13 to 31 s each on one H100.", "r²SCAN+rVV10 search for a lower electronic state in our DFT code, 5 runs (108 atoms): 202 to 459 s each on 16 vCPUs (AMD EPYC 9755).", "HSE06 search for a lower electronic state in our DFT code, 4 runs (108 atoms): 26 to 38 s each on one H100.", "screened hybrid single point in our DFT code (108 atoms): 26 s on one H200.", "screened hybrid single point with a search for a lower electronic state in our DFT code, 3 runs (108 atoms): 36 to 73 s each on one H100.", "rev-vdW-DF2 single point in our DFT code (108 atoms): 23 s on 16 vCPUs (AMD EPYC).", "rev-vdW-DF2 relaxation with a search for a lower electronic state in our DFT code, 3 runs (108 atoms): 148 to 321 s each on 16 vCPUs (AMD EPYC 9755).", "r²SCAN+rVV10 spin–orbit single point in our DFT code (108 atoms): 13 s on one H200.", "r²SCAN+rVV10 spin–orbit single point with a search for a lower electronic state in our DFT code, 3 runs (108 atoms): 11 to 25 s each on one H100.", "r²SCAN+rVV10 single point in our DFT code (192 atoms): 11 s on one H200.", "r²SCAN+rVV10 relaxation in our DFT code, 3 runs (192 atoms): 15 to 26 s each on one H100."]}